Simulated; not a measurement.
{"formula": "LiCl", "space_group": "Fm-3m", "property": "the elastic constants, and the bulk, shear and Young's moduli", "method": {"name": "small strains, starting from the crystal as relaxed in PBE", "program": "our DFT code", "run_in": "PBE", "as_run": ["Our DFT code strained the relaxed crystal, in PBE."], "in_general": "The cell is strained slightly along each independent direction, its atoms are relaxed, and the elastic constants are read from the stresses, in the ground state's own method and magnetic order. The moduli are Hill's means for a dense polycrystal at 0 K. They say how a perfect crystal gives at first, and nothing of when it yields or breaks. Our DFT code, VASP or ABINIT gives the forces and stresses, and our own scripts fit the constants to them. Outside our DFT code they also relax the atoms, and they correct VASP's stress for its cutoff."}, "notes": ["Our DFT code strained the relaxed crystal, in PBE."], "structure": {"cell": {"a": 5.15}, "sites": [["Li", "4a", 0, 0, 0], ["Cl", "4b", 0.5, 0.5, 0.5]], "relaxed_in": "PBE", "starting_structure": "a measured one from the Crystallography Open Database"}, "values": {"bulk_modulus_in_GPa": 32, "shear_modulus_in_GPa": 20, "Young's_modulus_in_GPa": 50}, "notes_on_the_results": {"notes": ["Elastic constants in GPa (atoms relaxed under strains of about 1%): C₁₁ = 51.7, C₁₂ = 21.9, C₄₄ = 24.9.", "A polycrystal, by Hill's mean: bulk modulus 31.9 GPa, shear modulus 20.3 GPa, Young's modulus 50.2 GPa, Poisson's ratio 0.24."]}, "run_times": {"this_calculation": ["Our DFT code, PBE relaxation in a fixed cell for the elastic constants, 2 runs (2 atoms, 8×8×8 k-mesh, 1 step): 1 s each on 4 vCPUs (Intel Xeon)."]}}